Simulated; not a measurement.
{"formula": "Sc2Zn6Si3", "space_group": "P-62m", "property": "Bader charges", "method": {"name": "r²SCAN, with Bader's analysis of the density", "program": "our DFT code", "known_error": "In our tests on over 100 crystals, our DFT code's and VASP's mean charges of an element differed by 0.01 e in the median, and by about 0.3 e at most, in perchlorates, where our DFT code's match a calculation with all the electrons."}, "notes": ["Sites are numbered by element in the order of the structure's list, and are given only where an element's atoms differ by 0.05 e or more.", "A Bader charge is not an oxidation state: in a salt it's usually smaller, and in an alloy it also counts how the atoms share the space.", "Our own script averages the atoms' charges, and gives any maximum of the density on a bond between two like atoms of a non-metal or metalloid to those atoms.", "Electrons between the atoms, as in an electride, count as an atom's unless the density has a maximum there."], "values": {"mean_charges_e": {"Sc": 1.55, "Zn": -0.05, "Si": -0.93}, "charges_of_unlike_sites_e": {"Zn1": -0.17, "Zn2": 0.07}, "mean_basin_volumes_Å3": {"Sc": 12.4, "Zn": 15.0, "Si": 21.1}}, "structure": {"cell": {"a": 7.287, "c": 3.866}, "sites": [["Sc", "2c", "1/3", "2/3", 0], ["Zn", "3f", 0.1956, 0, 0], ["Zn", "3g", 0.7082, 0, 0.5], ["Si", "3g", 0.3863, 0, 0.5]], "relaxed_in": "r²SCAN", "starting_structure": "a calculated one from the Alexandria database"}, "ground_state": {"method": "r²SCAN", "program": "our DFT code", "energy_above_hull_meV_per_atom": 47, "magnetic_order": "none"}, "run_times": {"this_property": ["Our DFT code, r²SCAN single point with Bader charges (11 atoms, 637 k-points): 41 s on 4 vCPUs (AMD EPYC)."]}}